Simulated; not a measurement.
{"formula": "Sc4AgAl", "space_group": "C2/m", "property": "relaxed structure and formation energy", "method": {"name": "r²SCAN", "program": "dft", "known_error": "On alloys and other crystals with few anions or none in our tests, it missed measured formation enthalpies by 0.05 eV per atom and volumes by 1.5% on average. Its competing phases and elements may have used any of our builds. Put on one zero, their energies agreed within 0.13 meV per atom in nine of ten, but about one magnetic run in fifty ended in another state."}, "notes": ["A learned potential took the relaxation's first steps, and DFT finished it. No distortion of lower symmetry was looked for, except any that an order of spins or orbitals brings, so the crystal may be unstable against one.", "The hull is built from a list of measured and predicted phases of these elements, in the same method. Most of those were relaxed by a learned potential and then loosely by DFT, which in a few left the potential's cell as it was.", "In our tests the cohesive energies of 22 transition metals missed by 0.4 eV per atom on average, and a compound carries its elements' errors in proportion.", "The states at the Fermi level are averaged over about 0.1 eV.", "A label such as Sc1 counts that element's sites, in the structure's order.", "The formation energy is relative to hcp Sc (ferromagnetic in r²SCAN, unlike the real metal; the moments lower that metal by about 40 meV per Sc atom), fcc Ag and fcc Al.", "Our list of phases has no other structure of this formula, so none was compared.", "r²SCAN can give a metal moments that are too large, or that the real one lacks, and can choose the wrong order."], "caution": "Some of these results are doubtful; see the notes after them.", "values": {"formation_energy_eV_per_atom": -0.233, "energy_above_hull_meV_per_atom": 52, "cohesive_energy_eV_per_atom": 4.0, "band_gap_eV": 0.0, "states_at_fermi_level_per_eV_per_atom": 0.63, "unenhanced_sommerfeld_coefficient_mJ_per_K2_per_mol_of_atoms": 1.49, "density_g_per_cm3": 4.05, "volume_Å3_per_atom": 21.52, "magnetic_order": "ferromagnetic", "kind_of_order_is_decided_in_this_method": false, "net_moment_μB_per_formula_unit": 2.93, "dimensions_of_bonding": 3, "is_polar": false, "nearest_neighbours_Å": {"Sc–Ag": 2.95, "Sc–Al": 2.95}, "neighbours": {"Sc1": "2 Al at 2.96 Å, 2 Ag at 2.96 Å and 9 Sc at 3.22 to 3.47 Å", "Sc2": "2 Al at 2.95 Å, 2 Ag at 2.95 Å and 9 Sc at 3.22 to 3.47 Å", "Ag": "8 Sc (4 at 2.95 and 4 at 2.96 Å), 2 Ag at 3.37 Å and 2 Al at 3.40 Å", "Al": "8 Sc (4 at 2.95 and 4 at 2.96 Å), 2 Al at 3.37 Å and 2 Ag at 3.40 Å"}, "lowest_mixture_of_other_formulas": [{"formula": "Sc2Ag", "space_group": "Fd-3m", "share_of_atoms": 0.5, "formation_energy_eV_per_atom": -0.195, "structure_is_from": "Alexandria"}, {"formula": "Sc2Al", "space_group": "P6_3/mmc", "share_of_atoms": 0.5, "formation_energy_eV_per_atom": -0.376, "structure_is_from": "the Materials Project"}], "energy_above_that_mixture_meV_per_atom": 52}, "structure": {"cell": {"a": 11.771, "b": 3.37, "c": 6.797, "beta": 106.74}, "sites": [["Sc", "4i", 0.3453, 0, 0.6725], ["Sc", "4i", 0.3467, 0, 0.1738], ["Ag", "2a", 0, 0, 0], ["Al", "2c", 0, 0, 0.5]], "relaxed_in": "r²SCAN", "before_relaxation": {"source": "a calculated one from the Alexandria database", "space_group": "C2/m", "cell": {"a": 12.426, "b": 3.29, "c": 6.577, "beta": 105.32}, "sites": [["Sc", "4i", 0.3438, 0, 0.6697], ["Sc", "4i", 0.3449, 0, 0.1744], ["Ag", "2a", 0, 0, 0], ["Al", "2c", 0, 0, 0.5]]}}, "notes_on_the_results": {"notes": ["The magnetic order is undecided, since the lowest states are too close to rank with confidence."]}, "run_times": {"relaxation_and_ground_state": ["The learned potential PET-MAD, first guess at the structure, which DFT may not use (6 atoms): 10 s on 4 vCPUs (AMD EPYC).", "r²SCAN single point, 2 runs (6 atoms): 11 s (80 k-points, spin-polarised) and 11 s (400 k-points, light settings) on 4 vCPUs (AMD EPYC).", "r²SCAN single point, 27 runs (spin-polarised): from 7 s (6 atoms, 480 k-points, light settings) to 52 s (12 atoms, 240 k-points, light settings) on 16 vCPUs (AMD EPYC), summing to 10 min.", "r²SCAN relaxation, 3 runs (spin-polarised): from 18 s (12 atoms, 144 k-points, 6 steps) to 71 s (12 atoms, 432 k-points, 5 steps) on 16 vCPUs (AMD EPYC), summing to 1.8 min.", "r²SCAN single point, 4 runs (spin-polarised, light settings): from 26 s to 2.6 min (both of those: 6 atoms, 400 k-points) on 16 vCPUs (AMD EPYC), summing to 5.5 min.", "r²SCAN single point with band energies (6 atoms, 864 k-points, bands at 451 k-points, spin-polarised): 25 s on 16 vCPUs (AMD EPYC).", "Together these used 4.8 vCPU-hours."]}}